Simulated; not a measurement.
{"formula": "AgC6F5", "space_group": "Cmcm", "property": "point defect", "of": {"defect": "Ag vacancy"}, "method": {"name": "r²SCAN+rVV10 supercell at one k-point, searched from several starting structures in PBEsol, corrected for its size, and set against HSE06's band edges", "program": "VASP 6.6.1, with our DFT code for the band edges and the permittivity, and pydefect 0.10.1 for the correction"}, "notes": ["Charges from +3 to −1 were calculated, in a supercell of 96 atoms whose images lie 11.0 Å apart. There, at one mean-value k-point, away from Γ, VASP relaxed 14 defect structures with PBEsol, and then, with r²SCAN+rVV10, the best at each charge that the defect held. A relaxation stops, often at its first step in the second functional, once it is predicted to gain under 4 meV more in the first or 8 meV in the second, and that gain is counted. One that runs out of steps may have up to 50 meV left. The size correction (after Kumagai and Oba) uses a static permittivity of 3.0 to 4.1 by axis.", "Only the nearest neighbours are listed, so longer bonds may be left out.", "The remaining notes are on the crystal's structure and ground state.", "r²SCAN+rVV10 puts Cu's and Ag's filled d levels too high, so such a compound's gap is typically 1 to 2 eV too narrow, and can close."], "caution": "Some of these results are doubtful; see the notes after them.", "values": {"stable_charges": null, "transition_levels": null, "formation_energy_with_fermi_level_at_valence_band_top_eV": null, "formation_energy_with_fermi_level_in_mid_gap_eV": null}, "structure": {"cell": {"a": 9.677, "b": 11.279, "c": 5.517}, "sites": [["Ag", "4a", 0, 0, 0], ["C", "4c", 0, 0.1503, 0.25], ["C", "4c", 0, 0.4008, 0.25], ["C", "8g", 0.1216, 0.2168, 0.25], ["C", "8g", 0.1239, 0.3393, 0.25], ["F", "4c", 0, 0.5186, 0.25], ["F", "8g", 0.2429, 0.3996, 0.25], ["F", "8g", 0.245, 0.1619, 0.25]], "relaxed_in": "r²SCAN+rVV10", "starting_structure": "a measured one from the Crystallography Open Database"}, "ground_state": {"method": "r²SCAN+rVV10", "program": "our DFT code", "energy_above_hull_meV_per_atom": 391, "magnetic_order": "none"}, "notes_on_the_results": {"notes": ["The band edges are HSE06's, by our DFT code, 4.0 eV apart. Aligned by the mean electrostatic potential, HSE06's valence-band top lies 0.49 eV below r²SCAN+rVV10's, and its conduction-band bottom 0.38 eV above r²SCAN+rVV10's, whose gap is 3.13 eV with the supercell's settings. Unless it is said below, a deep level stays put while those edges move, so its depth changes by that edge's shift.", "The defect's levels aren't settled, since the perfect crystal itself may gain by the distortion that the defect sets off.", "What follows is what came out all the same, and none of it is settled. As the Fermi level rises through the gap, the defect's charge goes from +1 to −1. (+1/−1) lies 0.81 eV above the valence-band top and 3.18 eV below the conduction-band bottom. It takes more than one electron at once (negative U), and there the charge 0 lies 0.48 eV higher.", "At a charge of +1, one C atom nearby moves 1.4 Å towards the site, and then has 3 C at 1.44 to 1.54 Å, while 11 other C atoms move 1.0 to 1.4 Å towards the site. At a charge of −1, its 2 nearest C (at first 2.19 Å away) move about 0.25 Å outwards.", "Formation energy, not settled: 0.60 eV with the Fermi level in mid-gap (0.97 eV at the valence-band top and −1.40 eV at the conduction-band bottom), under the conditions of growth that favour the defect most, with a chemical potential, counted from the element at 0 K, of −0.01 eV for Ag, in equilibrium with elemental C, solid Ag₂F from the Materials Project and solid CF₄ from the Materials Project. Where the energy is below zero, the defect would form until it had moved the Fermi level. These energies put the crystal 391 meV per atom above its competing phases of other formulas, so it is taken as level with them, which narrows the chemical potentials' range or fixes them.", "At a charge of +1 the defect can capture an electron from the conduction-band bottom, which frees 2.70 eV. Its luminescence isn't settled, since its levels aren't, so these numbers are only for information. The atoms then rearrange, by 24.9 amu^½ Å in mass-weighted distance, and give 1.49 eV to phonons, so the emission peaks at 1.20 eV. Of that relaxation, 0.09 eV is the correction for the cell's size, mostly for the ions' polarisation beyond it. The motion and its forces are only those within the cell. An atom moves by 1.5 Å or more, so that distance is too long if a like site lies nearer. By the forces that set off that motion, the phonons' mean energy is 45 meV, and so the Huang–Rhys factor is 33. That makes the band 0.61 eV wide at half its height in the cold, and 0.73 eV at 300 K. The two states' parabolas cross 0.24 eV up, which is the classical barrier to capture without light. Any error in HSE06's gap passes into these energies. This capture is at the level (+1/0), 1.30 eV above the valence-band top and 2.70 eV below the conduction-band bottom. That isn't among the levels above, since the state at a charge of 0 misses being stable by 0.48 eV where it comes nearest. In that state, with one unpaired electron and 45% of the atoms' spin on three Ag and two C, its 2 nearest C (at first 2.19 Å away) move about 0.3 Å outwards."], "on_the_method": {"known_error": "This sort of defect wasn't checked systematically, but donors' levels deeper than 0.1 eV were 0.4 eV from measured ones on average, and anion vacancies' 0.6 eV; formation energies were 0.5 eV off for Schottky and Frenkel pairs, nearly all in halides, and a like calculation of neutral oxygen vacancies was 0.8 eV off."}}, "run_times": {"this_property": ["Our DFT code, r²SCAN single point, 2 runs (24 atoms): 12 s (32 k-points) and 21 s (128 k-points) on 4 vCPUs (AMD EPYC).", "Our DFT code, r²SCAN single point with band energies (24 atoms, 32 k-points, bands at 56 k-points): 11 s on 16 vCPUs (AMD EPYC).", "Our DFT code, r²SCAN single point with band energies, 2 runs (24 atoms, 32 k-points): 14 s (bands at 15 k-points) and 16 s (bands at 21 k-points) on 4 vCPUs (AMD EPYC).", "Our DFT code, HSE06 single point with band energies (24 atoms, 16 k-points, bands at 2 k-points): 45 s on 16 vCPUs (AMD EPYC).", "Our DFT code, r²SCAN single point with band energies (24 atoms, 64 k-points, bands at 4 k-points): 19 s on 4 vCPUs (AMD EPYC).", "Our DFT code, r²SCAN DFPT Γ-point phonons, permittivity and Born charges with their ground state (24 atoms, 32 k-points, further k-points of its own for the field's response): 47 s on 16 vCPUs (AMD EPYC).", "pydefect, finite-size charge corrections, 14 runs: 2 to 3 s each on 4 vCPUs (AMD EPYC), summing to 30 s.", "Its runs, timed or not, include those on the perfect crystal, and any on an element, but not those behind its hull of competing phases."]}}